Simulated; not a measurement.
{"formula": "K3Na2SnBi3", "space_group": "Ibca", "property": "spin–orbit splittings at the band edges", "method": {"name": "r²SCAN with spin–orbit coupling", "program": "dft", "known_error": "In our tests on 11 semiconductors with no atom heavier than tellurium, r²SCAN's split-off energies were typically 5% under the measured ones (in Carrier and Wei, arXiv:cond-mat/0403409), while its gaps are usually too narrow, and its spin splittings have had only one test against measurement (Sakano et al., arXiv:1205.3005)."}, "notes": ["The bands, and so the gap, were made self-consistent with spin–orbit coupling, with no atom moved.", "The remaining notes are on the crystal's structure and ground state.", "Without spin–orbit coupling, the gap in r²SCAN+rVV10 of a compound of Pb, Bi or Po can be far wider than the real one, as it is in PbTe and Bi₂Te₃.", "With spin–orbit coupling a gap in r²SCAN+rVV10 is usually too narrow, so it needn't be nearer the real one than the gap without."], "structure": {"cell": {"a": 7.137, "b": 16.844, "c": 21.451}, "sites": [["K", "8d", 0.25, 0.0766, 0], ["K", "16f", 0.2171, 0.0783, 0.3343], ["Na", "8e", 0, 0.25, 0.2528], ["Na", "8e", 0, 0.25, 0.412], ["Sn", "8e", 0, 0.25, 0.0825], ["Bi", "8d", 0.25, 0.3529, 0], ["Bi", "16f", 0.2124, 0.1371, 0.1601]], "relaxed_in": "r²SCAN+rVV10", "starting_structure": "a calculated one from the Materials Project"}, "values": {"r²SCAN_gap_without_the_coupling_eV": 0.33, "r²SCAN_gap_with_the_coupling_eV": 0.0}, "ground_state": {"method": "r²SCAN+rVV10", "program": "dft", "energy_above_hull_meV_per_atom": 0, "magnetic_order": "none"}, "notes_on_the_results": {"notes": ["With the coupling any gap is under 0.05 eV in this functional, so there are no band edges to tell of."]}, "run_times": {"this_property": ["r²SCAN single point (36 atoms, 16 k-points): 34 s on 4 vCPUs (Intel Xeon 6975P-C).", "r²SCAN single point (36 atoms, 40 k-points): 16 s on 16 vCPUs (AMD EPYC).", "r²SCAN single point with band energies, 2 runs (36 atoms, 24 k-points): 15 s (bands at 4 k-points) and 27 s (bands at 25 k-points) on 16 vCPUs (AMD EPYC).", "r²SCAN+SOC single point with band energies (36 atoms, 12 k-points, with a search for the band edges over many further k-points): 97 s on 16 vCPUs (AMD EPYC).", "Together these used 44 vCPU-minutes."]}}